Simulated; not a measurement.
{"formula": "C10H10B2N4", "space_group": "P2_1/m", "property": "electric field gradients and quadrupole couplings", "method": {"name": "r²SCAN+rVV10", "program": "dft", "known_error": "In our tests on 74 crystals, 83 quadrupole couplings of various elements lay typically 10% from the measured ones, and within 25% four times in five, though small ones can be far off."}, "notes": ["The gradients are for atoms at rest. Vzz is the tensor's principal value of largest size. A coupling is the size of eQVzz/h, for the isotope's tabulated quadrupole moment Q (Stone, IAEA, INDC(NDS)-0833, 2021). A site's number counts its element's sites in the structure's order.", "Our tests had no ²H, and no ¹⁴N in a molecule. Where water or a CH₃, NH₃ or NH₄ group turns, a measured coupling is an average, and can be far smaller.", "The remaining notes are on the crystal's structure and ground state.", "In a crystal of molecules, the gap in r²SCAN+rVV10 was typically 35 to 45% narrower than by G₀W₀ in our tests."], "caution": "Some of these results are doubtful; see the notes after them.", "values": {"sites": {"C1": {"Vzz_1e21_V_per_m2": -2.27, "asymmetry": 0.39}, "C2": {"Vzz_1e21_V_per_m2": -2.25, "asymmetry": 0.12}, "C3": {"Vzz_1e21_V_per_m2": -0.7, "asymmetry": 0.21}, "C4": {"Vzz_1e21_V_per_m2": -2.32, "asymmetry": 0.43}, "C5": {"Vzz_1e21_V_per_m2": -2.28, "asymmetry": 0.43}, "H1": {"Vzz_1e21_V_per_m2": 1.89, "asymmetry": 0.05, "isotope": "2H", "quadrupole_coupling_size_MHz": 0.131, "highest_NQR_line_MHz": 0.1}, "H2": {"Vzz_1e21_V_per_m2": 1.84, "asymmetry": 0.04, "isotope": "2H", "quadrupole_coupling_size_MHz": 0.127, "highest_NQR_line_MHz": 0.097}, "H3": {"Vzz_1e21_V_per_m2": 1.86, "asymmetry": 0.07, "isotope": "2H", "quadrupole_coupling_size_MHz": 0.128, "highest_NQR_line_MHz": 0.098}, "H4": {"Vzz_1e21_V_per_m2": 1.9, "asymmetry": 0.07, "isotope": "2H", "quadrupole_coupling_size_MHz": 0.131, "highest_NQR_line_MHz": 0.101}, "H5": {"Vzz_1e21_V_per_m2": 3.28, "asymmetry": 0.01, "isotope": "2H", "quadrupole_coupling_size_MHz": 0.227, "highest_NQR_line_MHz": 0.171}, "H6": {"Vzz_1e21_V_per_m2": 2.88, "asymmetry": 0.08, "isotope": "2H", "quadrupole_coupling_size_MHz": 0.199, "highest_NQR_line_MHz": 0.153}, "H7": {"Vzz_1e21_V_per_m2": 2.89, "asymmetry": 0.08, "isotope": "2H", "quadrupole_coupling_size_MHz": 0.2, "highest_NQR_line_MHz": 0.154}, "B1": {"Vzz_1e21_V_per_m2": -1.89, "asymmetry": 0.83, "Vzz_axis": "at 31° to the line to its nearest atom, an H", "isotope": "11B", "quadrupole_coupling_size_MHz": 1.86, "highest_NQR_line_MHz": 1.03}, "B2": {"Vzz_1e21_V_per_m2": -1.89, "asymmetry": 0.83, "Vzz_axis": "at 34° to the line to its nearest atom, an H", "isotope": "11B", "quadrupole_coupling_size_MHz": 1.86, "highest_NQR_line_MHz": 1.03}, "N1": {"Vzz_1e21_V_per_m2": 6.86, "asymmetry": 0.14, "isotope": "14N", "quadrupole_coupling_size_MHz": 3.39, "highest_NQR_line_MHz": 2.66}, "N2": {"Vzz_1e21_V_per_m2": 6.8, "asymmetry": 0.14, "isotope": "14N", "quadrupole_coupling_size_MHz": 3.36, "highest_NQR_line_MHz": 2.64}}}, "structure": {"cell": {"a": 4.062, "b": 15.63, "c": 8.115, "beta": 93.68}, "sites": [["C", "4f", 0.0596, 0.1066, 0.2341], ["C", "4f", 0.1712, 0.0351, 0.2438], ["C", "4f", 0.3096, 0.5474, 0.2551], ["C", "4f", 0.3653, 0.5979, 0.3968], ["C", "4f", 0.4228, 0.5972, 0.1269], ["H", "2e", 0.0225, 0.25, 0.8774], ["H", "2e", 0.0816, 0.25, 0.5244], ["H", "2e", 0.4175, 0.25, 0.0411], ["H", "2e", 0.51, 0.25, 0.4116], ["H", "4f", 0.0397, 0.6695, 0.7736], ["H", "4f", 0.3104, 0.5856, 0.5228], ["H", "4f", 0.4228, 0.5845, -0.0036], ["B", "2e", 0.3188, 0.25, 0.8978], ["B", "2e", 0.3794, 0.25, 0.5405], ["N", "4f", 0.5037, 0.6712, 0.3543], ["N", "4f", 0.4615, 0.1708, 0.8106]], "relaxed_in": "r²SCAN+rVV10", "starting_structure": "a measured one from the Crystallography Open Database"}, "ground_state": {"method": "r²SCAN+rVV10", "program": "dft", "energy_above_hull_meV_per_atom": 495, "magnetic_order": "none"}, "notes_on_the_results": {"notes": ["By Löwdin's projections, B1's p orbital along the axis of Vzz holds 1.02 electrons, and the two across it 0.65 each on average; B2's p orbital along the axis of Vzz holds 1.02 electrons, and the two across it 0.65 each on average. These counts move charge from anions to cations, so they compare only between sites with like neighbours, and to about 0.03 electron. In our tests such counts followed large changes of a gradient, but not always those of about 10%.", "Where the asymmetry is near 1, Vzz's sign and axis say little.", "The remaining notes are on the crystal's structure and ground state.", "Its volume ends 9% smaller than in the measured structure from which it began. The calculation leaves out thermal and zero-point expansion."]}, "run_times": {"this_property": ["r²SCAN+rVV10 single point with electric field gradients (52 atoms, 72 k-points): 15 s on 16 vCPUs (AMD EPYC).", "r²SCAN+rVV10 single point (52 atoms, 72 k-points): 24 s on 16 vCPUs (AMD EPYC).", "Together these used 10 vCPU-minutes."]}}